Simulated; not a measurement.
{"formula": "Na2Co2MnO6", "space_group": "C2/m", "property": "orbital make-up of the electronic states", "method": {"name": "r²SCAN+U (U = 2.3 eV on Co and 1.7 eV on Mn), with Löwdin's projections of the states", "program": "our DFT code", "known_error": "In our tests on eleven compounds of Cr to Ni, VASP's U, which acts on other orbitals than our DFT code's, gave the d states 1 to 9 points more of the valence edge, in one made the lowest empty state another band's, and moved the d states' centre up by up to 0.4 eV and the anion's p down by up to 0.6 in the five where those were compared, while another choice of orbitals often changes a share by 10 to 60% of itself."}, "notes": ["Our DFT code projects the states on free atoms' orbitals, made orthogonal by Löwdin's method, and our own script averages over energy, so counts and shares are approximate.", "A shell's centre is the mean energy of the middle 80% of its filled states, over all its element's atoms, and its marks are the means around their 10% and 90% points. Its count includes its share of the bonds, so a formally empty shell has one too.", "What a shell has below the lowest energy that is counted, as in the 2s bands of N, O and F, is left out, so its count can be short.", "Energies are from the valence-band top, and states are counted down to −12 eV. A shell may have gaps between its marks, so its centre is a mean and needn't be a level. Weight in a distant band can pull a mark far out, and the centre too.", "The U lowers the filled states of the shell that it acts on and raises the empty ones, so these figures depend on its size.", "The shares of the highest filled and the lowest empty state are means over any states that are degenerate with them. Those within 0.3 eV can differ, since a flatter band nearby can outweigh that state.", "The rest of the states lies in shells that aren't named, such as most elements' outer s, or in no orbital, as between the atoms. Most metals' empty p shells aren't projected on, so their neighbours' counts and shares take in part of that weight.", "The remaining notes are on the crystal's structure and ground state.", "In our tests on oxides, the gap in r²SCAN with a U missed measured ones by 0.5 eV on average, and was about as often too wide as too narrow.", "r²SCAN+U can choose the wrong magnetic order, or give one to a crystal that really has none."], "caution": "The crystal's structure or ground state is in some doubt; see the notes after the results.", "values": {"filled_shells": {"Co 3d": {"electrons_per_atom": 7.2, "centre_eV": -1.86, "lower_mark_eV": -4.8, "upper_mark_eV": -0.3}, "Mn 3d": {"electrons_per_atom": 4.8, "centre_eV": -3.96, "lower_mark_eV": -6.1, "upper_mark_eV": -1.5}, "O 2p": {"electrons_per_atom": 5.0, "centre_eV": -3.08, "lower_mark_eV": -5.4, "upper_mark_eV": -0.7}}, "shares_within_0.3_eV_of_the_valence_band_top_percent": {"Co 3d": 56, "O 2p": 41, "Mn 3d": 2, "the rest": 2}, "shares_within_0.3_eV_of_the_conduction_band_bottom_percent": {"Mn 3d": 45, "O 2p": 38, "Co 3d": 10, "the rest": 8}, "shares_of_the_highest_filled_state_percent": {"Co 3d": 49, "O 2p": 46, "Mn 3d": 3, "the rest": 1}, "shares_of_the_lowest_empty_state_percent": {"Mn 3d": 42, "O 2p": 30, "Co 3d": 16, "the rest": 12}, "other_spins_edge_below_the_valence_band_top_eV": 0.14, "other_spins_edge_above_the_conduction_band_bottom_eV": 0.48, "top_and_bottom_have_opposite_spins": false}, "structure": {"cell": {"a": 4.909, "b": 8.512, "c": 5.642, "beta": 107.43}, "sites": [["Na", "4g", 0, 0.1692, 0], ["Co", "4h", 0, 0.3341, 0.5], ["Mn", "2c", 0, 0, 0.5], ["O", "4i", 0.2651, 0, 0.314], ["O", "8j", 0.2278, 0.1671, 0.6849]], "relaxed_in": "r²SCAN+U (U = 2.3 eV on Co and 1.7 eV on Mn)", "starting_structure": "a guess, made by putting other elements into another crystal's structure, and relaxing or resizing it with learned potentials"}, "ground_state": {"method": "r²SCAN+U", "program": "our DFT code", "energy_above_hull_meV_per_atom": 0, "magnetic_order": "ferromagnetic", "kind_of_order_is_decided_in_this_method": false}, "notes_on_the_results": {"notes": ["The remaining notes are on the crystal's structure and ground state.", "The magnetic order is undecided, since the lowest states are too close to rank with confidence.", "The gap depends on the order: in r²SCAN+U and on the same k-points, another state, with opposed spins and no net moment, has a gap that is 0.25 eV wider."]}, "run_times": {"this_property": ["Our DFT code, r²SCAN+U single point with density of states (11 atoms, 180 k-points, 2,156-point k-mesh for the density of states, spin-polarised): 71 s on 16 vCPUs (Intel Xeon)."]}}